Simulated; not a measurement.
{"formula": "IrSi3", "space_group": "P6_3mc", "property": "the elastic constants, and the bulk, shear and Young's moduli, in a hybrid", "method": {"name": "small strains in a hybrid, starting from the crystal as relaxed in PBE0", "program": "dft", "run_in": "PBE0", "as_run": ["There are no elastic constants in PBE0. A strained cell's energy doesn't fit a stress that is linear in the strain, as happens near an instability. That was in r²SCAN at the hybrid's lattice, where the cells are first relaxed, so none was run in the hybrid."], "in_general": "The crystal is strained slightly along each independent direction, in the hybrid that relaxed it and its own magnetic order. Each cell's atoms are relaxed on a coarse k-mesh, and r²SCAN's change of stress on a fine one corrects for that, except in a magnetic or correlated insulator, or where a strain nearly closes r²SCAN's gap. The moduli are Hill's means at 0 K. The DFT code relaxes the crystal and each strained cell's atoms, and gives the stresses. Our own scripts combine them and fit the constants."}, "values": {"bulk_modulus_in_GPa": null, "shear_modulus_in_GPa": null, "Young's_modulus_in_GPa": null}, "structure": {"cell": {"a": 4.716, "c": 6.314}, "sites": [["Ir", "2b", "1/3", "2/3", 0], ["Si", "6c", 0.1678, 0.8322, 0.3309]], "relaxed_in": "PBE0", "starting_structure": "a calculated one from the Materials Project"}, "notes_on_the_results": {"notes": ["There are no elastic constants in PBE0. A strained cell's energy doesn't fit a stress that is linear in the strain, as happens near an instability. That was in r²SCAN at the hybrid's lattice, where the cells are first relaxed, so none was run in the hybrid."]}, "run_times": {"this_calculation": ["r²SCAN relaxation in a fixed cell for the elastic constants, 5 runs (8 atoms, 2,156 k-points): from 11 s (3 steps) to 8.0 min (12 steps) on 16 vCPUs, summing to 12 min."]}}